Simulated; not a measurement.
{"material": "amorphous In₉₃Zn₇ oxide", "nominal_atomic_percent": {"In": 37.73, "O": 59.43, "Zn": 2.84}, "how_its_cells_were_made": "The learned potential PET-MAD-S 1.6 cooled 6 melts of about 101 atoms (starting temperature 3300 to 3500 K) at 75 to 220 K/ps, with its pressure corrected to DFT's, to 45% of their starting temperature, and then to 300 K in a few ps. VASP, in r²SCAN+rVV10 without spin, then relaxed each glass's atoms and volume at 0 K. Springs kept the hot anions from pairing. So fast a quench leaves more disorder than a real glass has, and the composition may really crystallise or unmix.", "cell": "Number 5 of 6. One cell's values scatter about the glass's.", "atoms_in_the_cell": {"In": 38, "O": 59, "Zn": 2}, "structure": {"method": "A learned potential's quench, last relaxed in r²SCAN+rVV10 by our DFT code.", "cubic_cell_side_angstrom": 11.072, "positions_angstrom": {"In": [[10.05, 6.41, 7.62], [10.42, 8.4, 5.42], [1.73, 10.09, 0.2], [2.96, 2.17, 4.42], [1.42, 2.12, 10.41], [4.67, 10.9, 10.31], [1.14, 5.33, 4.52], [10.3, 2.98, 5.31], [8.5, 6.02, 4.31], [2.05, 4.9, 1.1], [4.14, 2.35, 1.47], [7.53, 6.3, 9.6], [4.62, 4.97, 10.14], [10.47, 7.35, 10.62], [0.81, 7.74, 2.64], [3.41, 10.23, 3.22], [0.39, 0.05, 4.88], [9.96, 1.41, 8.5], [0.49, 2.01, 2.4], [2.47, 8.48, 6.15], [5.58, 0.58, 7.36], [2.32, 1.02, 7.39], [5.23, 6.95, 7.11], [6.78, 5.62, 1.43], [10.05, 4.93, 1.72], [7.55, 3.68, 7.03], [8.31, 0.18, 5.19], [7.77, 9.47, 8.38], [6.91, 3.32, 3.85], [8.81, 8.97, 2.46], [1.18, 4.35, 8.04], [4.26, 7.84, 0.86], [4.37, 3.58, 6.94], [6.38, 0.14, 2.43], [6.91, 2.13, 10.15], [4.29, 5.37, 3.84], [9.5, 10.92, 0.06], [5.86, 8.25, 3.82]], "O": [[7.95, 10.49, 1.29], [10.07, 1.31, 3.91], [3.27, 7.34, 7.63], [0.49, 6.36, 1.03], [3.25, 3.57, 11.01], [6.18, 2.48, 8.14], [1.29, 7.47, 4.77], [3.63, 9.17, 10.53], [2.78, 3.09, 8.22], [8.98, 2.01, 6.76], [8.52, 4.14, 5.18], [0.3, 0.64, 0.68], [2.33, 8.95, 1.89], [8.9, 1.73, 10.32], [1.8, 0.52, 3.42], [0.87, 0.47, 8.82], [5.13, 5.14, 8.14], [4.06, 1.6, 6.12], [0.08, 4.86, 6.34], [0.07, 3.02, 9.09], [3.11, 6.32, 10.83], [5.95, 3.84, 5.64], [0.59, 6.05, 9.05], [5.7, 1.25, 0.6], [6.44, 4.1, 10.77], [7.2, 1.36, 3.92], [0.96, 8.71, 9.92], [1.12, 2.0, 5.8], [5.61, 6.58, 5.12], [8.88, 7.17, 5.99], [2.48, 3.03, 2.57], [2.41, 5.91, 2.91], [7.62, 7.26, 2.87], [1.82, 10.4, 6.2], [2.93, 0.82, 0.16], [0.39, 3.51, 0.83], [6.54, 11.01, 9.36], [9.51, 10.43, 9.04], [5.89, 6.69, 10.9], [7.03, 10.45, 6.65], [6.54, 7.82, 8.36], [8.13, 4.51, 2.58], [3.89, 0.1, 8.4], [8.8, 6.02, 0.3], [8.47, 5.06, 8.21], [10.64, 9.32, 3.57], [0.35, 8.13, 7.21], [5.07, 6.71, 2.42], [10.21, 8.96, 0.88], [5.32, 3.95, 2.6], [4.46, 1.01, 3.14], [10.36, 6.38, 3.42], [7.41, 9.75, 3.9], [9.09, 7.71, 9.07], [5.13, 9.49, 2.12], [4.06, 9.02, 4.78], [3.06, 4.33, 5.24], [9.92, 10.36, 6.12], [0.01, 3.82, 3.52]], "Zn": [[2.25, 7.36, 9.32], [0.18, 9.68, 8.34]]}}, "density": {"method": "The volume that VASP's r²SCAN+rVV10 gave after the learned potential's quench.", "known_error": "It was 4% from the measured density (root mean square) in 45 oxide glasses and dense films.", "g_per_cm3": 6.65}, "thermal_conductivity": {"method": "Calculated by the harmonic theory of Allen and Feldman, in r²SCAN+rVV10 without spin, by our plane-wave PAW DFT code. That relaxed the cell's atoms again at its volume, to 0.003 eV/Å, and found its force constants by perturbation theory, at 500 eV and Γ. They were interpolated to 4×4×4 wavevectors, with the long-ranged forces of the Born charges. A mode's diffusivity sums its couplings to the others by the heat flux, and we gave that sum's delta function a Gaussian's standard deviation of 0.99 meV, which is four spacings of the lower half of the modes. The modes have Bose–Einstein statistics, and the structure is frozen at every temperature. Anharmonicity, the long free paths of sound waves, any electrons' heat and a film's interfaces are left out.", "known_error": "It usually reads low, and it failed its check on films. For about 55 bulk oxide glasses at room temperature, it gave a median 0.8 of the measured value, and 0.65 to 1.1 for eight in ten. About a quarter of those were measured as diffusivities, which we multiplied by our own heat capacities. For 19 oxide and nitride films the median was 0.8 too, but that range was 0.5 to 1.6, and it predicted the changes between one laboratory's films no better than assuming none. In–Zn and In–Ga–Zn oxides read 0.45 to 0.75, and no oxide of Hf or Zr could be checked. Other temperatures are nearly unchecked, and the cold values can be much lower still, as Si₃N₄'s was at 100 K.", "cautions": ["Some of these results are doubtful; see the notes after them."], "at_300_k_w_per_m_k": 0.764, "along_x_y_and_z_at_300_k_w_per_m_k": [0.76, 0.757, 0.776], "by_temperature_w_per_m_k": {"100 K": 0.441, "150 K": 0.571, "200 K": 0.662, "250 K": 0.723, "300 K": 0.764, "400 K": 0.813, "500 K": 0.839, "600 K": 0.855}, "notes_on_the_results": {"cautions": ["In this cell, the Bragg reflections are near or over our limit for a glass, so there may be some crystalline order."]}}, "dielectric_response": {"method": "Perturbation theory in r²SCAN+rVV10 by our DFT code, on a shifted 2×2×2 mesh, with the ions' part from the harmonic modes at Γ. One soft mode can dominate that part in a cell.", "known_error": "These weren't themselves checked against measurements. In 356 oxide cells both constants were a median 2% above those of a method in VASP, whose static constant erred by about 25% against measured oxides. That one was 1.6 to 1.8 times too high for five of nine films with much La or Zr, and only 0.4 to 0.6 of the four highest measured constants, those of Nb₂O₅, SrTa₂O₆, LaLuO₃ and a bismuth borate.", "electronic_dielectric_constant": 4.45, "static_dielectric_constant": 17.5, "mean_born_charges_e": {"In": 3.2, "O": -2.14, "Zn": 2.31}}, "notes_on_the_results": {"remarks": ["3 of the 6 melts showed Bragg peaks at first, and ended amorphous only when cooled again, faster."]}, "run_times": ["r²SCAN+rVV10 relaxation, perturbation theory with a field and Allen–Feldman sums in our DFT code (99 atoms): 700 s on 16 vCPUs (AMD EPYC)."]}